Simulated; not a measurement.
{"formula": "Cu2AuZn3", "space_group": "Cmmm", "property": "electric field gradients and quadrupole couplings", "method": {"name": "r²SCAN", "program": "dft", "known_error": "These runs use's own PAW data, which differ from the ground state's."}, "notes": ["The gradients are for atoms at rest. Vzz is the tensor's principal value of largest size. A coupling is the size of eQVzz/h, for the isotope's tabulated quadrupole moment Q (Stone, IAEA, INDC(NDS)-0833, 2021). A site's number counts its element's sites in the structure's order.", "Spin–orbit coupling is left out, which can move the gradients at and beside Au. In our tests it moved some heavy elements' by next to nothing, and Bi's in Bi₂Se₃ by over half."], "caution": "Some of these results are doubtful; see the notes after them.", "structure": {"cell": {"a": 3.918, "b": 11.731, "c": 3.545}, "sites": [["Cu", "4i", 0, 0.3294, 0], ["Au", "2a", 0, 0, 0], ["Zn", "2c", 0.5, 0, 0.5], ["Zn", "4j", 0, 0.1739, 0.5]], "relaxed_in": "r²SCAN", "starting_structure": "a calculated one from the Alexandria database"}, "values": {"sites": {"Cu": {"Vzz_1e21_V_per_m2": 1.6, "asymmetry": 0.06, "isotope": "63Cu", "quadrupole_coupling_size_MHz": 8.49, "highest_NQR_line_MHz": 4.25}, "Au": {"Vzz_1e21_V_per_m2": 9.13, "asymmetry": 0.1, "Vzz_axis": "along c", "isotope": "197Au", "quadrupole_coupling_size_MHz": 121, "highest_NQR_line_MHz": 60.5}, "Zn1": {"Vzz_1e21_V_per_m2": 2.07, "asymmetry": 0.01, "isotope": "67Zn", "quadrupole_coupling_size_MHz": 6.1, "highest_NQR_line_MHz": 1.83}, "Zn2": {"Vzz_1e21_V_per_m2": 0.48, "asymmetry": 0.96, "isotope": "67Zn", "quadrupole_coupling_size_MHz": 1.41, "highest_NQR_line_MHz": 0.374}}}, "ground_state": {"method": "r²SCAN", "program": "dft", "energy_above_hull_meV_per_atom": 12, "magnetic_order": "none"}, "notes_on_the_results": {"notes": ["By Löwdin's projections in the DFT code, Au's d orbitals hold 9.76 electrons, and dxy + dx²−y² − (dxz + dyz)/2 − dz² is 0.00, with z along the axis of Vzz. These counts move charge from anions to cations, so they compare only between sites with like neighbours, and to about 0.03 electron. A positive imbalance makes Vzz more positive, but uneven p orbitals, which aren't counted, often outweigh it.", "The gradient at Au is less sure than the known error says. Those of linear gold(I) were 11 to 38% too small, and those of square-planar gold(III) up to 1.9 mm/s off, most of all where the measured one is near zero.", "At Cu, Zn1 and Zn2, a coarser mesh of k-points may change the gradient by up to a quarter, or by 0.04 × 10²¹ V/m² where it is small.", "Where the asymmetry is near 1, Vzz's sign and axis say little."]}, "run_times": {"this_property": ["r²SCAN single point with electric field gradients (6 atoms, 4,800 k-points): 66 s on 4 vCPUs (Intel Xeon).", "r²SCAN single point with electric field gradients on a coarser k-mesh as a check (6 atoms, 2,304 k-points): 42 s on 4 vCPUs (Intel Xeon).", "r²SCAN single point (6 atoms, 1,080 k-points): 24 s on 4 vCPUs (AMD EPYC).", "Together these used 8.8 vCPU-minutes."]}}